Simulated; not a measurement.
{"formula": "LaCu2AsN", "space_group": "Cmcm", "property": "Bader charges", "method": {"name": "r²SCAN, with Bader's analysis of the density", "program": "our DFT code", "known_error": "In our tests on over 100 crystals, our DFT code's and VASP's mean charges of an element differed by 0.01 e in the median, and by about 0.3 e at most, in perchlorates, where our DFT code's match a calculation with all the electrons."}, "notes": ["A Bader charge is not an oxidation state: in a salt it's usually smaller, and in an alloy it also counts how the atoms share the space.", "Our own script averages the atoms' charges, and gives any maximum of the density on a bond between two like atoms of a non-metal or metalloid to those atoms.", "Electrons between the atoms, as in an electride, count as an atom's unless the density has a maximum there."], "structure": {"cell": {"a": 3.765, "b": 11.807, "c": 7.029}, "sites": [["La", "4c", 0, 0.4598, 0.25], ["Cu", "8f", 0, 0.164, 0.0603], ["As", "4c", 0, 0.7343, 0.25], ["N", "4a", 0, 0, 0]], "relaxed_in": "r²SCAN", "starting_structure": "a calculated one from the Alexandria database"}, "values": {"mean_charges_e": {"La": 1.79, "Cu": 0.3, "As": -0.79, "N": -1.58}, "mean_basin_volumes_Å3": {"La": 19.4, "Cu": 12.5, "As": 20.6, "N": 13.2}}, "ground_state": {"method": "r²SCAN", "program": "our DFT code", "energy_above_hull_meV_per_atom": 25, "magnetic_order": "none"}, "run_times": {"this_property": ["Our DFT code, r²SCAN single point with Bader charges (10 atoms, 540 k-points): 40 s on 4 vCPUs (AMD EPYC)."]}}